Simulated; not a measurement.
{"formula": "Bi3TeSe2", "space_group": "P-3m1", "property": "band gap", "method": {"name": "HSE06, without phonons or spin–orbit coupling, but for the values that name the coupling", "program": "dft", "known_error": "In our tests HSE06 closed several narrow gaps, of up to 0.3 eV, and an optical one of 0.75 eV. A zero can also be false where the real crystal has a lower symmetry."}, "notes": ["The calculation keeps the crystal's symmetry, so it could miss a gap that needs orbitals or charges to order, or atoms to pair."], "caution": "The crystal's structure or ground state is in some doubt; see the notes after the results.", "values": {"band_gap_eV": 0.0, "band_gap_with_spin_orbit_eV": 0.0}, "structure": {"cell": {"a": 4.277, "c": 24.01}, "sites": [["Bi", "2c", 0, 0, 0.1172], ["Bi", "2d", "1/3", "2/3", 0.2721], ["Bi", "2d", "1/3", "2/3", 0.5357], ["Te", "2c", 0, 0, 0.3465], ["Se", "2d", "1/3", "2/3", 0.056], ["Se", "2d", "1/3", "2/3", 0.8044]], "relaxed_in": "r²SCAN+rVV10", "starting_structure": "a calculated one from the Open Quantum Materials Database"}, "ground_state": {"method": "r²SCAN+rVV10", "program": "dft", "energy_above_hull_meV_per_atom": 9, "band_gap_eV": 0.0, "band_gap_with_spin_orbit_eV": 0.0, "magnetic_order": "none"}, "notes_on_the_results": {"notes": ["The valence and conduction bands overlap, by at least 0.22 eV.", "When HSE06 is made self-consistent with spin–orbit coupling, any gap is still under 0.05 eV.", "The remaining notes are on the crystal's structure and ground state.", "Another structure of this formula, one from OQMD in space group P-3m1 too but with its atoms arranged differently, lies 7 meV per atom below the crystal.", "The ground state's bands, in r²SCAN+rVV10, touch or overlap only slightly, and that functional can close a real gap."]}, "run_times": {"this_property": ["HSE06 single point with band energies (12 atoms, 98 k-points, bands at 4 k-points): 5.3 min on 16 vCPUs (AMD EPYC).", "HSE06+SOC single point with band energies (12 atoms, 98 k-points, bands at 1 k-point): 48 min on 16 vCPUs (AMD EPYC).", "Together these used 14 vCPU-hours."]}}